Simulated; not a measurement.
{"formula": "BaP2O6", "space_group": "P2_12_12_1", "property": "surface energy and band edges", "of": {"face": "(0 1 1)", "termination": "BaO, with PO2 at 1.34 Å beneath it as cut"}, "method": {"name": "r²SCAN on a slab, with HSE06 for the band edges that are marked so", "program": "dft", "known_error": "In our tests on ten faces, ionisation energies were on average 0.4 eV off in HSE06 and 0.8 in r²SCAN, and up to 1.1 and 1.7 too low (MgO), and seven faces' affinities 0.3 and 0.4 eV off on average, and up to 0.9 and 1.2; the surface energy is untested."}, "notes": ["The band edges are the crystal's own, and leave out the face's states in the gap.", "The cut isn't flat, but goes round some atoms.", "The cut breaks 19.6 Ba–O (2.82 to 3.11 Å) bonds per nm², for the two new faces together.", "The slab is bare and stoichiometric. A learned potential (PET-OMat) chose its cut and starting positions, from which r²SCAN relaxed it, with its middle held. A reconstruction may have been missed.", "The remaining notes are on the crystal's structure and ground state.", "The gap in r²SCAN is typically 20 to 30% too narrow, by our tests."], "caution": "Some of these results are doubtful; see the notes after them.", "structure": {"cell": {"a": 4.511, "b": 8.35, "c": 13.434}, "sites": [["Ba", "4a", 0.0107, 0.0554, 0.124], ["P", "4a", 0.0368, 0.3234, 0.6536], ["P", "4a", 0.0412, 0.9711, 0.3952], ["O", "4a", -0.0003, 0.868, 0.7402], ["O", "4a", 0.0249, 0.882, 0.2994], ["O", "4a", 0.0309, 0.66, 0.8829], ["O", "4a", 0.0384, 0.3814, 0.0127], ["O", "4a", 0.1319, 0.6391, 0.1155], ["O", "4a", 0.1342, 0.9558, 0.9154]], "relaxed_in": "r²SCAN", "starting_structure": "a measured one from the Crystallography Open Database", "slab": {"atoms": 108, "thickness_A": 21.3, "surface_cell": {"a": 4.51, "b": 15.82, "gamma": 90.0}}}, "values": {"surface_energy_J_per_m2": 0.66, "ionisation_energy_eV": 6.27, "electron_affinity_eV": 0.02, "ionisation_energy_hse06_eV": 7.11, "electron_affinity_hse06_eV": -0.28, "gap_at_face_eV": 4.24, "filled_surface_states_above_valence_top_eV": 0.65, "empty_surface_states_below_conduction_bottom_eV": 1.35, "tensile_surface_stress_averaged_over_directions_N_per_m": -0.2, "outer_atoms_move_out_from_slab_middle_A": {"O": 0.0, "Ba": -0.48}}, "ground_state": {"method": "r²SCAN", "program": "dft", "energy_above_hull_meV_per_atom": 0, "magnetic_order": "none"}, "notes_on_the_results": {"notes": ["The lowest of the face's empty states lies only 1.37 eV under the vacuum level, and so may reach well outside the face.", "The gap is wider than any in our tests, so the band edges may be off by more than in those."]}, "run_times": {"this_property": ["The learned potential PET-OMat, first guess at the structure, which DFT may not use (36 atoms): 17 s on 4 vCPUs (AMD EPYC).", "The learned potential PET-OMat, screening and relaxations of candidate slabs, 4 runs: from 2.2 min (at most 128 atoms, 1 face) to 16 min (at most 128 atoms, 11 faces) on 16 vCPUs (AMD EPYC), summing to 28 min.", "r²SCAN relaxation in a fixed cell, 6 runs (8 k-points, cell with vacuum): from 25 s (36 atoms, 10 steps) to 2.3 min (108 atoms, 10 steps) on 16 vCPUs (AMD EPYC), summing to 7.8 min.", "r²SCAN single point, 8 runs (cell with vacuum): from 12 s (72 atoms, 3 k-points) to 63 s (108 atoms, 10 k-points) on 16 vCPUs (AMD EPYC), summing to 4.3 min.", "r²SCAN single point, 4 runs (36 atoms): from 25 s (6 k-points, cell with vacuum) to 39 s (40 k-points) on 4 vCPUs (AMD EPYC), summing to 2.2 min.", "r²SCAN single point with band energies, 3 runs (cell with vacuum): from 80 s (72 atoms, 15 k-points, bands at 22 k-points) to 2.8 min (108 atoms, 10 k-points, bands at 18 k-points) on 16 vCPUs (AMD EPYC), summing to 6.4 min.", "r²SCAN single point with band energies, 2 runs (36 atoms, bands at 1 k-point): 26 s (18 k-points) and 30 s (20 k-points) on 4 vCPUs (AMD EPYC).", "HSE06 single point (36 atoms, 18 k-points): 35 s on 16 vCPUs (AMD EPYC).", "HSE06 single point, 3 runs (cell with vacuum): from 31 s (36 atoms, 6 k-points) to 97 s (72 atoms, 3 k-points) on 16 vCPUs (AMD EPYC), summing to 3.6 min.", "Together these used 14 vCPU-hours.", "These runs were for 3 cuts of its faces together."]}}